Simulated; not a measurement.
{"formula": "ScCrTeO6", "space_group": "P-31c", "property": "effective masses", "method": {"name": "r²SCAN+U without spin–orbit coupling or phonons, as the bare bands' conductivity masses, averaged over each edge's carriers at 300 K", "program": "The DFT code and BoltzTraP2 26.3.1"}, "notes": ["A carrier's mass is the harmonic mean over directions.", "The distance to the next band is the least at one k-point, among the states within 0.1 eV of the edge.", "The masses are averaged over magnetic domains.", "The moments are held in their order, which a real crystal may have lost at 300 K. Another order, even of nearly the same energy, can halve or double a heavy mass.", "These masses can depend strongly on the U, and with the same U two codes differed by a quarter in one of our tests. Real carriers in such a crystal may hop as small polarons, which are left out.", "The remaining notes are on the crystal's structure and ground state.", "In our tests on oxides, the gap in r²SCAN with a U missed measured ones by 0.5 eV on average, and was about as often too wide as too narrow.", "r²SCAN+U can choose the wrong magnetic order, or give one to a crystal that really has none."], "caution": "Some of these results are doubtful; see the notes after them.", "values": {"electron_mass_mₑ": 1.3, "electron_masses_by_direction_mₑ": {"in the ab plane": 1.3, "along c": 1.1}, "electron_density_of_states_mass_mₑ": 2.3, "effective_density_of_conduction_states_at_300_K_per_cm3": 8.8e+19, "distance_to_the_next_conduction_band_of_its_spin_eV": 0.0, "hole_mass_mₑ": 4.2, "hole_masses_by_direction_mₑ": {"in the ab plane": 3.9, "along c": 4.8}, "hole_density_of_states_mass_mₑ": 5.2, "effective_density_of_valence_states_at_300_K_per_cm3": 2.9e+20, "distance_to_the_next_valence_band_of_its_spin_eV": 0.0}, "structure": {"cell": {"a": 5.056, "c": 9.101}, "sites": [["Sc", "2b", 0, 0, 0], ["Cr", "2c", "1/3", "2/3", 0.25], ["Te", "2d", "2/3", "1/3", 0.25], ["O", "12i", 0.0085, 0.3537, 0.6341]], "relaxed_in": "r²SCAN+U (U = 1 eV on Cr)", "starting_structure": "a calculated one from the Open Quantum Materials Database"}, "ground_state": {"method": "r²SCAN+U", "program": "dft", "energy_above_hull_meV_per_atom": 21, "magnetic_order": "antiferromagnetic"}, "notes_on_the_results": {"notes": ["The magnetic cell is twice as large as the crystal's primitive cell. That folds the bands, so the next band can be the same one, brought from another wavevector."], "on_the_method": {"known_error": "We have no test on magnets or on bands as narrow as its holes', whose masses depend strongly on the functional and the U, and whose real carriers often hop as small polarons."}}, "run_times": {"this_property": ["r²SCAN+U single point with band energies, 6 runs (36 atoms, 128 k-points, spin-polarised): from 30 s (bands at 1 k-point) to 2.5 min (bands at 320 k-points) on 16 vCPUs (AMD EPYC), summing to 10 min.", "BoltzTraP2, band interpolation and Boltzmann transport (36 atoms, 20 bands, 548 irreducible k-points): 8 s on 4 vCPUs (Intel Xeon).", "Together these used 2.7 vCPU-hours."]}}